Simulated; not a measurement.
{"material": "amorphous SiO₂/largely crystalline HfO₂ with an oxide layer of 50% B and 50% P", "family": "dipole layers between amorphous silica and largely crystalline hafnia", "design": {"dopant": "P", "codopant": "B", "share": 50}, "added_cations_1e14_per_cm2": {"B": 3.63, "P": 3.63}, "method": "Learned potentials made this structure. NEP89 quenched the two films, and PET-MAD relaxed them, and then, with every mass set to 25 u, melted the middle of the stack at 5000 K, held it at 3200 K for 4.5 ps, cooled it to 1400 K in 9 ps and then to 100 K, and relaxed it. r²SCAN at 500 eV (PAW, Γ point, dipole correction) then relaxed it for up to 12 steps, towards 0.12 eV/Å. Atoms tagged 0 stayed where the potentials put them, and those tagged 2 moved as one body. The undoped stacks' and crystalline oxides' values were calculated beforehand in the DFT code, with the same PAW files. A threshold shift is the vacuum step of a blank, which is the same stack with a layer of HfO₂, less this stack's. In trials with P alone, no chain of bonds joined the silica to the hafnia in 3 of 16 cells. The shift of such a cell is that of two separate faces with the oxide between them, and not of a bonded gate stack.", "check_against_measurements": "This method missed its check: for six elements, differences between mean shifts were 0.32 V off, where 0.25 was allowed and predicting no change gives 0.44. That supports a large change's direction, and not its size. The other quantities are unchecked. No measured shift was compared for B. No measured shift was compared for P.", "limits": "There is no silicon channel, gate metal or fixed charge, and the layer was put at the interface by hand. The potentials have no explicit long-range electrostatics. PET-MAD's energies favour large dipoles more than r²SCAN's do, so it probably exaggerates differences between layers. The slab's free faces can set its gap. The melt's height is fixed by an assumed volume for each oxide, which the added thickness mostly repeats.", "note": "This is one small glass. Its step scatters from glass to glass by 0.6 to 1.2 V, depending on the layer, so only the mean of many is a prediction. A state's shares are as the DFT code divides it among the atoms, and another division would give other shares.", "zero_of_the_shifts": "The blank only adds HfO₂ to HfO₂, which should shift nothing, yet its vacuum step lies 0.26 ± 0.05 V from that of the stack with no layer, for an unknown cause. So the zero of these shifts is unsure by about that much, and those from the blank were mostly more negative than the measured ones.", "threshold_shift_of_all_cells_V": {"mean": -0.343, "standard_error": 0.113, "cells": 126, "mean_from_the_stack_with_no_layer": -0.078}, "r2SCAN": {"vacuum_step_hafnia_less_silica_eV": -4.572, "slab_gap_eV": 1.297, "highest_filled_state_shares": {"O": 0.96, "Si": 0.04, "Hf": 0.0, "P": 0.0, "B": 0.0}, "lowest_empty_state_shares": {"O": 0.39, "Si": 0.0, "Hf": 0.61, "P": 0.0, "B": 0.0}, "threshold_shift_V": 3.203, "largest_force_left_eV_per_angstrom": 0.124, "dopants": {"B": {"effective_coordination_number": 3.19, "oxygen_bond_angstrom": 1.392, "share_of_its_oxygens_on_Si": 0.08, "share_of_its_oxygens_on_Hf": 0.58}, "P": {"effective_coordination_number": 3.9, "oxygen_bond_angstrom": 1.535, "share_of_its_oxygens_on_Si": 0.12, "share_of_its_oxygens_on_Hf": 0.62}}, "Si_O_Si_bridges": 47, "oxygens_on_one_Si": 3, "O_O_bonds": 0}, "structure_from_the_learned_potentials": {"cell_angstrom": [10.5, 10.5, 30.0], "elements": "O O Si O O O O Si Si O O Si O O O Si O O Si Si Si O O Si O O O Si O O Si Si O O O O O Si Si O O O Si Si O O Si O O Si O O O O O O O O O Si O Si Si O O O O Si Si O O Si Hf O O O Hf Hf O O O Hf O Hf O Hf Hf O O Hf Hf O O O O Hf O O O O Hf Hf O Hf Hf O O O O O O O O O Hf Hf Hf Hf O O O O O Hf O O Hf O O O O Hf O O O Hf Hf O O O Hf O O O O P O O O O P B O O O O B O B O B P O O O O O P", "tags": "100010111010110001101101111100110011101101010001000101011110010100001000112212121111212222222122211212122112112211121222122111111112122211221221111111111111111111111111", "positions_angstrom": [[10.011, 2.935, 10.788], [0.514, 7.755, 8.266], [7.578, 5.099, 6.304], [5.448, 2.96, 7.658], [0.121, 10.35, 11.206], [6.96, 9.418, 6.087], [10.261, 7.863, 12.412], [9.312, 4.406, 10.801], [2.52, 0.627, 9.654], [1.35, 4.02, 5.72], [1.815, 9.496, 13.098], [0.034, 3.964, 6.704], [1.171, 1.475, 9.737], [4.548, 9.43, 12.81], [3.249, 5.728, 5.95], [6.077, 6.374, 8.558], [7.47, 6.648, 5.73], [9.922, 5.754, 9.996], [10.05, 1.245, 10.357], [3.808, 7.034, 6.714], [6.246, 3.636, 10.694], [7.785, 4.085, 10.299], [5.039, 7.69, 5.885], [8.459, 0.187, 14.036], [1.56, 6.0, 12.169], [8.395, 0.91, 10.899], [6.177, 2.009, 10.656], [5.665, 6.211, 11.611], [6.71, 7.757, 7.991], [0.316, 5.029, 7.896], [6.978, 0.665, 10.105], [3.095, 9.488, 12.074], [4.504, 6.445, 8.088], [2.979, 3.756, 7.791], [9.868, 10.124, 13.629], [3.095, 0.275, 11.133], [8.689, 1.76, 14.554], [4.164, 3.02, 8.615], [0.079, 6.287, 12.708], [9.5, 5.139, 12.306], [4.05, 3.232, 5.467], [2.025, 6.178, 9.643], [5.555, 2.891, 6.052], [0.287, 9.434, 12.498], [9.461, 0.794, 8.898], [3.743, 1.508, 9.024], [9.966, 0.881, 7.368], [6.311, 9.829, 10.835], [0.534, 10.145, 7.056], [2.902, 4.169, 6.2], [2.411, 9.718, 8.795], [6.248, 6.42, 10.126], [6.595, 4.036, 5.54], [6.076, 4.67, 12.0], [0.008, 2.388, 7.092], [7.16, 10.074, 13.291], [6.252, 7.555, 12.394], [4.059, 6.133, 11.567], [2.736, 8.215, 11.134], [0.559, 6.25, 8.906], [9.084, 4.483, 6.138], [6.094, 9.213, 12.315], [1.488, 8.949, 7.71], [4.854, 3.933, 9.823], [8.576, 0.774, 6.558], [6.12, 1.372, 5.877], [6.996, 5.216, 7.839], [7.029, 0.372, 6.813], [2.61, 6.61, 11.094], [2.605, 8.134, 6.824], [6.599, 0.377, 8.437], [6.583, 7.89, 6.366], [2.439, 8.63, 17.434], [2.589, 8.888, 20.921], [6.362, 5.459, 24.525], [1.443, 0.211, 22.719], [6.573, 2.114, 19.023], [2.554, 8.958, 23.001], [8.057, 3.705, 18.565], [9.22, 3.709, 22.52], [4.887, 1.701, 20.023], [3.842, 3.565, 20.304], [5.338, 2.884, 17.587], [9.535, 3.783, 20.415], [3.92, 1.961, 24.489], [1.545, 5.358, 18.733], [10.468, 0.207, 24.106], [3.973, 0.211, 22.525], [9.168, 1.96, 24.48], [2.557, 1.96, 23.01], [7.804, 5.458, 22.997], [9.167, 5.463, 24.476], [6.363, 8.954, 24.525], [2.501, 1.751, 20.77], [1.111, 1.959, 24.533], [5.218, 0.205, 24.11], [3.97, 3.708, 22.526], [8.198, 7.144, 18.862], [2.874, 7.074, 18.624], [6.689, 3.706, 22.718], [3.865, 7.355, 20.414], [5.217, 7.206, 24.103], [4.018, 4.247, 15.859], [5.218, 3.707, 24.111], [7.806, 1.958, 23.002], [8.188, 5.414, 20.8], [3.066, 5.492, 20.799], [1.44, 3.709, 22.719], [1.734, 3.564, 19.744], [8.065, 8.831, 20.964], [9.218, 7.207, 22.514], [6.69, 0.207, 22.715], [0.229, 5.488, 20.51], [5.771, 6.837, 19.998], [6.677, 8.689, 19.404], [10.465, 3.708, 24.108], [9.71, 8.31, 17.572], [2.554, 5.46, 23.003], [1.11, 5.461, 24.527], [9.222, 0.212, 22.518], [9.388, 6.593, 16.408], [3.968, 7.206, 22.519], [6.363, 1.955, 24.529], [3.696, 0.052, 20.313], [8.043, 2.205, 20.753], [0.084, 1.958, 20.487], [9.033, 0.276, 20.36], [5.099, 9.151, 20.531], [10.499, 1.566, 16.203], [0.346, 7.098, 18.66], [5.811, 4.003, 19.977], [10.465, 7.208, 24.1], [9.972, 9.147, 19.547], [1.437, 7.209, 22.708], [3.92, 8.956, 24.475], [7.804, 8.957, 22.995], [6.841, 5.463, 19.1], [5.333, 8.471, 17.872], [6.688, 7.208, 22.708], [1.112, 8.955, 24.525], [9.566, 7.182, 20.41], [9.169, 8.959, 24.47], [3.918, 5.461, 24.48], [10.256, 4.091, 18.315], [1.217, 5.475, 16.632], [0.321, 6.421, 15.847], [7.784, 9.193, 17.615], [0.854, 7.889, 16.102], [7.159, 0.204, 19.557], [5.749, 5.318, 17.446], [4.652, 4.21, 17.164], [1.361, 2.201, 19.889], [0.637, 9.968, 17.292], [0.255, 6.079, 14.368], [5.955, 9.617, 15.9], [3.813, 8.636, 16.066], [9.141, 3.721, 17.654], [8.936, 3.331, 16.359], [9.337, 2.222, 15.667], [9.446, 0.992, 18.367], [5.021, 8.852, 16.629], [7.223, 10.197, 16.577], [3.149, 10.074, 18.497], [8.368, 10.019, 15.563], [1.383, 1.596, 18.438], [7.01, 1.076, 17.095], [3.567, 4.423, 18.368], [0.267, 0.948, 17.619]]}, "structure_after_r2SCAN": {"cell_angstrom": [10.5, 10.5, 30.0], "elements": "O O Si O O O O Si Si O O Si O O O Si O O Si Si Si O O Si O O O Si O O Si Si O O O O O Si Si O O O Si Si O O Si O O Si O O O O O O O O O Si O Si Si O O O O Si Si O O Si Hf O O O Hf Hf O O O Hf O Hf O Hf Hf O O Hf Hf O O O O Hf O O O O Hf Hf O Hf Hf O O O O O O O O O Hf Hf Hf Hf O O O O O Hf O O Hf O O O O Hf O O O Hf Hf O O O Hf O O O O P O O O O P B O O O O B O B O B P O O O O O P", "tags": "100010111010110001101101111100110011101101010001000101011110010100001000112212121111212222222122211212122112112211121222122111111112122211221221111111111111111111111111", "positions_angstrom": [[9.911, 2.923, 10.772], [0.514, 7.755, 8.266], [7.578, 5.099, 6.304], [5.448, 2.96, 7.658], [-0.062, 10.439, 11.4], [6.96, 9.418, 6.087], [10.079, 7.85, 12.422], [9.21, 4.389, 10.731], [2.498, 0.631, 9.653], [1.35, 4.02, 5.72], [1.598, 9.518, 13.168], [0.034, 3.964, 6.704], [1.126, 1.427, 9.809], [4.319, 9.304, 12.794], [3.249, 5.728, 5.95], [6.077, 6.374, 8.558], [7.47, 6.648, 5.73], [9.878, 5.74, 9.978], [9.963, 1.238, 10.377], [3.808, 7.034, 6.714], [6.169, 3.597, 10.694], [7.683, 4.067, 10.257], [5.039, 7.69, 5.885], [8.079, -0.072, 14.08], [1.385, 5.968, 12.265], [8.278, 0.866, 10.861], [6.075, 1.978, 10.679], [5.526, 6.134, 11.591], [6.71, 7.757, 7.991], [0.316, 5.029, 7.896], [6.863, 0.631, 10.097], [2.856, 9.46, 12.101], [4.504, 6.445, 8.088], [2.979, 3.756, 7.791], [9.55, 9.91, 13.832], [2.987, 0.233, 11.158], [8.085, 1.516, 14.512], [4.164, 3.02, 8.615], [-0.143, 6.261, 12.658], [9.296, 5.118, 12.242], [4.05, 3.232, 5.467], [1.97, 6.118, 9.707], [5.555, 2.891, 6.052], [0.058, 9.429, 12.61], [9.461, 0.794, 8.898], [3.743, 1.508, 9.024], [9.966, 0.881, 7.368], [6.117, 9.799, 10.795], [0.534, 10.145, 7.056], [2.902, 4.169, 6.2], [2.411, 9.718, 8.795], [6.159, 6.378, 10.137], [6.595, 4.036, 5.54], [5.968, 4.612, 12.014], [0.008, 2.388, 7.092], [6.858, 9.888, 13.252], [6.074, 7.479, 12.379], [3.916, 6.099, 11.622], [2.464, 8.171, 11.208], [0.559, 6.25, 8.906], [9.084, 4.483, 6.138], [5.833, 9.103, 12.22], [1.488, 8.949, 7.71], [4.8, 3.935, 9.83], [8.576, 0.774, 6.558], [6.12, 1.372, 5.877], [6.996, 5.216, 7.839], [7.029, 0.372, 6.813], [2.455, 6.564, 11.178], [2.605, 8.134, 6.824], [6.599, 0.377, 8.437], [6.583, 7.89, 6.366], [1.823, 8.247, 17.207], [1.312, 8.473, 20.863], [5.01, 5.002, 24.476], [0.091, -0.246, 22.67], [5.303, 1.656, 18.903], [1.202, 8.501, 22.952], [6.803, 3.26, 18.491], [7.868, 3.252, 22.472], [3.627, 1.267, 19.967], [2.573, 3.106, 20.262], [4.058, 2.386, 17.483], [8.238, 3.349, 20.404], [2.568, 1.504, 24.44], [0.308, 4.934, 18.752], [9.115, -0.25, 24.057], [2.621, -0.246, 22.476], [7.816, 1.503, 24.432], [1.205, 1.504, 22.961], [6.452, 5.001, 22.948], [7.815, 5.006, 24.428], [5.011, 8.497, 24.477], [1.242, 1.322, 20.814], [-0.241, 1.502, 24.484], [3.866, -0.252, 24.061], [2.618, 3.251, 22.477], [6.881, 6.649, 18.782], [1.729, 6.712, 18.536], [5.337, 3.249, 22.669], [2.589, 6.937, 20.362], [3.865, 6.749, 24.054], [2.678, 3.782, 15.793], [3.866, 3.25, 24.062], [6.454, 1.501, 22.954], [6.826, 4.95, 20.759], [1.76, 5.079, 20.713], [0.088, 3.252, 22.671], [0.449, 3.151, 19.814], [6.726, 8.378, 20.88], [7.865, 6.75, 22.465], [5.338, -0.25, 22.667], [-1.12, 5.032, 20.603], [4.454, 6.437, 19.794], [5.443, 8.251, 19.211], [9.113, 3.252, 24.06], [8.783, 7.99, 17.545], [1.202, 5.003, 22.954], [-0.243, 5.004, 24.478], [7.869, -0.245, 22.469], [8.52, 6.432, 16.149], [2.616, 6.749, 22.47], [5.01, 1.498, 24.48], [2.428, -0.372, 20.239], [6.727, 1.735, 20.695], [-1.197, 1.535, 20.542], [7.755, -0.166, 20.299], [3.834, 8.719, 20.355], [9.604, 1.379, 16.374], [-0.95, 6.572, 18.71], [4.521, 3.562, 19.906], [9.113, 6.751, 24.052], [8.737, 8.698, 19.548], [0.084, 6.752, 22.66], [2.568, 8.499, 24.427], [6.452, 8.5, 22.946], [5.543, 5.012, 18.997], [4.167, 8.197, 17.544], [5.336, 6.751, 22.659], [-0.24, 8.498, 24.477], [8.211, 6.708, 20.346], [7.817, 8.502, 24.422], [2.566, 5.004, 24.432], [9.013, 3.716, 18.366], [0.099, 5.041, 16.668], [-0.505, 6.136, 15.804], [6.783, 8.752, 17.516], [0.097, 7.512, 16.32], [5.911, -0.244, 19.421], [4.427, 4.823, 17.369], [3.338, 3.712, 17.082], [0.094, 1.782, 19.958], [-0.409, 9.623, 17.308], [-0.183, 5.993, 14.351], [5.254, 9.125, 15.594], [2.964, 8.361, 15.597], [7.941, 3.336, 17.644], [7.863, 2.997, 16.34], [8.506, 1.984, 15.695], [8.313, 0.572, 18.35], [4.146, 8.533, 16.2], [6.374, 9.801, 16.435], [2.094, 9.744, 18.372], [7.698, 9.776, 15.63], [0.246, 1.12, 18.623], [5.945, 0.622, 16.981], [2.274, 3.898, 18.319], [-0.816, 0.558, 17.684]]}, "run_times": ["melt and quench of 2 cells with the learned potential PET-MAD, 64 runs (168 atoms): 2,124 to 6,098 s each on 4 vCPUs (AMD EPYC, Intel Xeon).", "r²SCAN relaxation, 128 runs (168 atoms): 118 to 1,279 s each on 16 vCPUs (AMD EPYC, Intel Xeon).", "HSE06 single point, 4 runs (168 atoms): 417 to 1,063 s each on 16 vCPUs (AMD EPYC, Intel Xeon)."]}